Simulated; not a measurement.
{"formula": "TiPdPtGa", "space_group": "F-43m", "property": "orbital make-up of the electronic states", "method": {"name": "r²SCAN, with Löwdin's projections of the states", "program": "our DFT code", "known_error": "In our tests on 61 crystals, our DFT code and VASP agreed within 0.05 eV on a centre and 1 point on a share nine times in ten, but another choice of orbitals often changes a share by 10 to 60% of itself, and typically moves a centre by 0.1 eV, or by 0.3 for an early metal's d and 0.7 for a metal's p."}, "notes": ["Our DFT code projects the states on free atoms' orbitals, made orthogonal by Löwdin's method, and our own script averages over energy, so counts and shares are approximate.", "A shell's centre is the mean energy of the middle 80% of its filled states, over all its element's atoms, and its marks are the means around their 10% and 90% points. Its count includes its share of the bonds, so a formally empty shell has one too.", "Energies are from the Fermi level, and states are counted down to −12 eV, or −17 for Ti 3d, Ga 4s and Ga 4p. A shell may have gaps between its marks, so its centre is a mean and needn't be a level. Weight in a distant band can pull a mark far out, and the centre too.", "Densities of states are of both spins, and are converged to about 5%, except beside narrow peaks and in dips. Those at the Fermi level are averaged over about 0.1 eV, so beside a steep edge they take in its tail.", "The rest of the states lies in shells that aren't named, such as most elements' outer s, or in no orbital, as between the atoms. Most metals' empty p shells aren't projected on, so their neighbours' counts and shares take in part of that weight.", "These states are calculated without spin–orbit coupling, which would split Pt 5d."], "values": {"filled_shells": {"Ti 3d": {"electrons_per_atom": 2.7, "centre_eV": -2.74, "lower_mark_eV": -5.8, "upper_mark_eV": -0.3}, "Pd 4d": {"electrons_per_atom": 9.3, "centre_eV": -3.74, "lower_mark_eV": -5.5, "upper_mark_eV": -1.9}, "Pt 5d": {"electrons_per_atom": 8.9, "centre_eV": -4.18, "lower_mark_eV": -5.7, "upper_mark_eV": -2.2}, "Ga 4s": {"electrons_per_atom": 1.2, "centre_eV": -7.56, "lower_mark_eV": -9.4, "upper_mark_eV": -2.2}, "Ga 4p": {"electrons_per_atom": 2.5, "centre_eV": -3.97, "lower_mark_eV": -6.6, "upper_mark_eV": -0.6}}, "states_at_the_fermi_level_per_eV_per_atom": 0.73, "mean_states_per_eV_per_atom_in_ranges_from_the_fermi_level": {"−1.5 to 0 eV": 0.52, "−0.3 to 0 eV": 0.62, "0 to 0.3 eV": 0.77, "0 to 1.5 eV": 1.02}, "shares_at_the_fermi_level_percent": {"Ti 3d": 50, "Pd 4d": 16, "Ga 4p": 14, "Pt 5d": 13, "Ga 4s": 1, "the rest": 6}, "states_at_the_fermi_level_per_eV_per_atom_of_its_element": {"Ti 3d": 1.45, "Pd 4d": 0.47, "Pt 5d": 0.37, "Ga 4s": 0.041, "Ga 4p": 0.39}}, "structure": {"cell": {"a": 6.222}, "sites": [["Ti", "4a", 0, 0, 0], ["Pd", "4c", 0.25, 0.25, 0.25], ["Pt", "4d", 0.75, 0.75, 0.75], ["Ga", "4b", 0.5, 0.5, 0.5]], "relaxed_in": "r²SCAN", "starting_structure": "a calculated one from the Alexandria database"}, "ground_state": {"method": "r²SCAN", "program": "our DFT code", "energy_above_hull_meV_per_atom": 53, "magnetic_order": "none"}, "notes_on_the_results": {"notes": ["Within 1.5 eV of the Fermi level the density of states, per eV and atom and averaged over about 0.1 eV, is highest (1.89) at +1.10 eV. Within 1.5 eV of the Fermi level it is lowest (0.088) at −1.40 eV."]}, "run_times": {"this_property": ["Our DFT code, r²SCAN single point with density of states (4 atoms, 10×10×10 k-mesh, 18×18×18 k-mesh for the density of states): 36 s on 4 vCPUs (Intel Xeon)."]}}